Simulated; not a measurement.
{"formula": "Ba3Ag4", "space_group": "C2/m", "property": "relaxed structure and formation energy", "method": {"name": "r²SCAN", "program": "dft", "known_error": "On alloys and other crystals with few anions or none in our tests, it missed measured formation enthalpies by 0.05 eV per atom and volumes by 1.5% on average. Its competing phases and elements may have used any of our builds. Put on one zero, their energies agreed within 0.13 meV per atom in nine of ten, but about one magnetic run in fifty ended in another state."}, "notes": ["A learned potential took the relaxation's first steps, and DFT finished it. No distortion of lower symmetry was looked for, except any that an order of spins or orbitals brings, so the crystal may be unstable against one.", "The hull is built from a list of measured and predicted phases of these elements, in the same method. Most of those were relaxed by a learned potential and then loosely by DFT, which in a few left the potential's cell as it was.", "In our tests the cohesive energies of 22 transition metals missed by 0.4 eV per atom on average, and a compound carries its elements' errors in proportion.", "The states at the Fermi level are averaged over about 0.1 eV.", "A label such as Ba1 counts that element's sites, in the structure's order.", "The formation energy is relative to bcc Ba and fcc Ag.", "Our list of phases has no other structure of this formula, so none was compared."], "structure": {"cell": {"a": 12.234, "b": 4.773, "c": 17.186, "beta": 110.07}, "sites": [["Ba", "4i", 0.0293, 0, 0.2693], ["Ba", "4i", 0.1756, 0, 0.5781], ["Ba", "4i", 0.3274, 0, 0.9021], ["Ag", "4i", 0.0605, 0, 0.9442], ["Ag", "4i", 0.3241, 0, 0.2679], ["Ag", "4i", 0.3908, 0, 0.1232], ["Ag", "4i", 0.4713, 0, 0.5771]], "relaxed_in": "r²SCAN", "before_relaxation": {"source": "a guess, made by putting other elements into another crystal's structure, and relaxing or resizing it with learned potentials", "space_group": "C2/m", "cell": {"a": 12.159, "b": 4.764, "c": 17.053, "beta": 110.18}, "sites": [["Ba", "4i", 0.0312, 0, 0.2709], ["Ba", "4i", 0.1756, 0, 0.5774], ["Ba", "4i", 0.3259, 0, 0.9022], ["Ag", "4i", 0.0571, 0, 0.942], ["Ag", "4i", 0.3228, 0, 0.269], ["Ag", "4i", 0.3921, 0, 0.1251], ["Ag", "4i", 0.472, 0, 0.5769]]}}, "values": {"formation_energy_eV_per_atom": -0.269, "energy_above_hull_meV_per_atom": 8, "cohesive_energy_eV_per_atom": 2.78, "band_gap_eV": 0.0, "states_at_fermi_level_per_eV_per_atom": 0.65, "unenhanced_sommerfeld_coefficient_mJ_per_K2_per_mol_of_atoms": 1.54, "density_g_per_cm3": 5.94, "volume_Å3_per_atom": 33.67, "magnetic_order": "none", "dimensions_of_bonding": 3, "is_polar": false, "nearest_neighbours_Å": {"Ag–Ag": 2.8, "Ba–Ag": 3.45}, "neighbours": {"Ba1": "8 Ag at 3.45 to 3.61 Å and 4 Ba (1 at 4.20, 1 at 4.35 and 2 at 4.37 Å)", "Ba2": "7 Ag at 3.45 to 3.62 Å and 6 Ba at 4.20 to 4.43 Å", "Ba3": "11 Ag at 3.47 to 3.74 Å", "Ag1": "3 Ag at 2.80 Å and 6 Ba at 3.45 to 3.60 Å", "Ag2 and Ag4": "2 Ag at 2.87 to 2.97 Å (112 to 115° apart) and 7 Ba at 3.45 to 3.74 Å", "Ag3": "3 Ag (2 at 2.80 and 1 at 2.87 Å) and 6 Ba at 3.46 to 3.62 Å"}, "lowest_mixture_of_other_formulas": [{"formula": "BaAg", "space_group": "Pnma", "share_of_atoms": 0.571, "formation_energy_eV_per_atom": -0.267, "structure_is_from": "the Materials Project"}, {"formula": "BaAg2", "space_group": "P6/mmm", "share_of_atoms": 0.429, "formation_energy_eV_per_atom": -0.291, "structure_is_from": "the Materials Project"}], "energy_above_that_mixture_meV_per_atom": 8}, "notes_on_the_results": {"notes": ["The BaAg₂ in the mixture lies 7 meV per atom below a measured form, which is in space group Imma (COD 2009180).", "The relaxed crystal is itself among the listed phases, one built by analogy with a form of Ba₃Ag₃Zn.", "No lower state came from starting with parallel or opposed spins."]}, "run_times": {"relaxation_and_ground_state": ["The learned potential PET-MAD, first guess at the structure, which DFT may not use (14 atoms): 11 s on 4 vCPUs (AMD EPYC).", "r²SCAN single point, 3 runs (14 atoms): from 24 s (80 k-points, light settings) to 43 s (25 k-points, spin-polarised) on 4 vCPUs (AMD EPYC), summing to 96 s.", "r²SCAN single point, 9 runs: from 12 s (14 atoms, 80 k-points, spin-polarised, light settings) to 79 s (28 atoms, 40 k-points, spin-polarised, light settings) on 16 vCPUs (AMD EPYC), summing to 4.7 min.", "r²SCAN relaxation (14 atoms, 108 k-points, 4 steps): 23 s on 16 vCPUs (AMD EPYC).", "r²SCAN single point with band energies (14 atoms, 120 k-points, bands at 138 k-points): 32 s on 16 vCPUs (AMD EPYC).", "Together these used 96 vCPU-minutes."]}}